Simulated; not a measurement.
{"formula": "Ac2O2Se", "space_group": "P-3m1", "property": "band gap under pressure", "method": {"name": "r²SCAN, from cells of slightly less and more volume with the shape and atoms relaxed, at 0 K", "program": "dft", "known_error": "In our tests of r²SCAN on nine mostly stiff crystals without moments, the gap's dE/d ln V was on average 1.0 eV from the measured one and its dE/dP 7 meV per GPa, though a soft crystal's error per GPa can be many times that."}, "notes": ["The slopes leave out spin–orbit coupling, which can change them.", "The remaining notes are on the crystal's structure and ground state.", "The gap in r²SCAN is typically 20 to 30% too narrow, by our tests.", "With spin–orbit coupling a gap in r²SCAN is usually too narrow, so it needn't be nearer the real one than the gap without."], "caution": "The crystal's structure or ground state is in some doubt; see the notes after the results.", "values": {"gap_slope_with_pressure_meV_per_GPa": 40.8, "gap_slope_with_log_volume_eV": -3.62, "least_direct_gap_slope_with_log_volume_eV": -3.91, "hydrostatic_bulk_modulus_GPa": 88.6}, "structure": {"cell": {"a": 4.244, "c": 7.423}, "sites": [["Ac", "2d", "1/3", "2/3", 0.2869], ["O", "2d", "1/3", "2/3", 0.6232], ["Se", "1a", 0, 0, 0]], "relaxed_in": "r²SCAN", "starting_structure": "a guess, made by putting other elements into another crystal's structure, and relaxing or resizing it with learned potentials"}, "ground_state": {"method": "r²SCAN", "program": "dft", "energy_above_hull_meV_per_atom": 8, "band_gap_eV": 2.76, "band_gap_with_spin_orbit_eV": 2.6, "magnetic_order": "none"}, "notes_on_the_results": {"notes": ["With 2% less and more volume (steps of 0.02 in ln V), and the shape and atoms relaxed, the pressure changes by +1.86 and −1.69 GPa, which is a bulk modulus of 88.6 GPa. Each 1% of volume changes a by 0.34% and c by 0.32%.", "The r²SCAN gap changes by +70 meV when squeezed and by −75 meV when stretched, so dE/d ln V is −3.62 eV and dE/dP is 40.8 meV per GPa.", "The least direct gap changes by +76 meV when squeezed and by −80 meV when stretched, so its dE/d ln V is −3.91 eV and its dE/dP is 44.2 meV per GPa.", "The remaining notes are on the crystal's structure and ground state.", "The crystal lies 8 meV per atom above another structure of this formula, one from our own calculations in space group I4/mmm."]}, "run_times": {"this_property": ["r²SCAN relaxation in a fixed cell, 5 runs (5 atoms, 375 k-points): from 20 s (1 step) to 53 s (5 steps) on 4 vCPUs (Intel Xeon), summing to 3.4 min.", "r²SCAN single point with band energies, 3 runs (5 atoms, bands at 47 k-points): from 10 s to 12 s (both of those: 81 k-points) on 4 vCPUs (Intel Xeon), summing to 34 s.", "Together these used 16 vCPU-minutes."]}}